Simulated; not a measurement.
{"title": "H(g) + SiH₃* → SiH₂* + H₂(g), at a surface C atom on otherwise H-covered diamond(001)-2×1", "sort": "abstraction by a radical", "process": "epitaxy on diamond from the vapour, or its doping, pretreatment or contamination", "equation": "H(g) + SiH₃* → SiH₂* + H₂(g)", "surface": "H-covered diamond(001)-2×1: rows of dimers, eight to a cell. Each dangling bond bears H, except at the reacting site. The site is the two atoms of one dimer (C and C), of which the first bears SiH₃ and the second H. The step takes place at the first of those two atoms. In the equation, * marks a group on the surface.", "molecules": ["atomic hydrogen"], "series": [{"series": "abstraction by a radical, as the reaction changes (crystal: diamond; face: (001)-2×1; cover of the other sites: H; other atom's group: H; at a surface C atom)", "what_changes": "the reaction", "here": "H(g) + SiH₃* → SiH₂* + H₂(g)"}, {"series": "abstraction by a radical, as the crystal changes (reaction: H(g) + SiH₃* → SiH₂* + H₂(g); face: (001)-2×1; cover of the other sites: H; other atom's group: H)", "what_changes": "the crystal", "here": "diamond, at a surface C atom"}, {"series": "abstraction by a radical, as the face changes (reaction: H(g) + SiH₃* → SiH₂* + H₂(g); crystal: diamond; cover of the other sites: H; other atom's group: H; at a surface C atom)", "what_changes": "the face", "here": "(001)-2×1"}], "method": {"slab": "The slab has 7 atomic layers, and was built at the bulk's r²SCAN+rVV10 lattice constants. Its lowest two layers are held, as is the underside's ending of H on dimers. The top's reconstruction and cover were chosen, and weren't tested against others. For this record DFT relaxed all but the 48 held atoms of the slab's 147 (SiC₁₁₂H₃₄), in a periodic cell of 10.06 by 10.06 Å at 90° (1.01 nm²) that is 25 Å high.", "dft": "Plane-wave PAW DFT in our DFT code, with a cutoff of 510 eV (around which the plane waves fade out), a 2×2 mesh of k-points shifted from Γ by 0.5 and 0.5 of a step, Gaussian smearing of 0.02 eV and a dipole correction. Each gas is one molecule in a box, at the same cutoff. Structures were converged on r²SCAN+rVV10's own forces, to 0.03 eV/Å unless a doubt says otherwise, by our optimiser, in which a learned potential only chooses the next point. Each energy is then a single point with a search for lower electronic states, magnetic ones included. The values in HSE06-D3(BJ), rev-vdW-DF2, RPBE and ωB97M-V are such single points on r²SCAN+rVV10's structures, and not those methods' own minima or saddles. RPBE has no dispersion term, so can put a state that dispersion binds, as it does a large adsorbed molecule, far too high.", "search": "Paths were searched with the potential PET-MAD (PET-MAD-S 1.6, learned from r²SCAN without spin), with D3(BJ) added. From 3 choices of reacting atoms it relaxed 80 poses with the bonds half made, tried to climb from 10 of them to saddles, and drove the bonds from 26 other starts, and found 3 paths, repeats included. One of the lowest paths was then tried in DFT. A lower path, or another reaction altogether, may exist. Any barrier between the gas and the path's start wasn't searched for in DFT.", "clusters": "A value “on a cluster” is the slab's in ωB97M-V, plus the named method's less ωB97M-V's on CH7Si, which is cut from each structure around the reacting atoms, with H on its 3 cut bonds. A gas is its own cluster. Those runs are our DFT code's, all-electron and scalar-relativistic, with the functionals in x2c-TZVPPall with added diffuse functions, and with no counterpoise correction. CCSD(T) is on restricted Hartree–Fock orbitals, with a frozen core and frozen natural orbitals, in x2c-TZVPPall, and MP2 adds the step to x2c-QZVPPall with diffuse functions, without extrapolating. Whatever the cluster leaves out, such as most of a molecule's binding by dispersion, stays the hybrid's. As a test of the cut, the change from r²SCAN+rVV10 to ωB97M-V in the reaction energy differs by 0.01 eV between cluster and slab, or 2% of that value.", "zero_point_terms": "They are harmonic, from the vibrations of 6 atoms at and around the reacting bonds, with all the others held. Each is for r²SCAN+rVV10's own states, and needn't suit a method whose value is between others.", "warnings": "The optimiser's points go through the program's interface for dynamics, which can warn of a trajectory's energy whenever the search jumps to an unrelated structure. A real change of electronic state at a given structure shows against its single point, and is then listed as a doubt."}, "known_errors": ["This sort of step missed our check against measurements. Against 3 measured activation energies for an H atom to take hydrogen from silicon or diamond, with zero-point terms added and the lowest of our mechanisms for each, r²SCAN+rVV10 was off by 0.15 eV on average (131% of their mean size), and too low in each. Most of that error is diamond's, as silicon has almost no barrier.", "In 94 random steps of this kind, a second search with two to four times the tries found a path more than 0.1 eV lower, or one with no barrier, in 6, where barriers averaged 1.0 eV. Six slower ones hadn't ended, and neither search can find a mechanism that wasn't among its routes.", "On our structures, mostly of non-metals, VASP's single points repeated 133 of r²SCAN+rVV10's barriers to 0.008 eV on average (1% of their mean size), and 159 reaction energies to 0.012 eV (1%). A finer k-mesh moved such values by under 0.01 eV on average (under 1%), and by 0.17 eV at most.", "Energies are electronic ones, extrapolated to no smearing, with no zero-point, thermal or entropy terms and no spin–orbit coupling. They hold for this slab and coverage, and the slab's size wasn't varied for this case."], "reacting_bonds": {"site_and_mechanism": "the radical bonds to the H atom", "bonds_to_form": ["H148–H146"], "bonds_to_break": ["Si144–H146"]}, "outcome": "No barrier was found along this path. DFT followed it downhill to the reacted state. It starts 0.06 eV below the reactants apart, with the gas's nearest atom 2.4 Å from one of the surface's. That took a rough scan of the bonds' lengths out of a shallow minimum, which rose by no more than 0.06 eV. The path's largest rise is from the path's end to the products apart.", "values": [{"quantity": "barrier from the path's start to its end", "definition": "No saddle was found, in r²SCAN+rVV10. The other methods didn't test that.", "eV": {"r²SCAN+rVV10": 0.0}}, {"quantity": "largest rise", "definition": "Each method's own largest rise from one state to a later one, between the reactants and the products, among the states that it calculated. In r²SCAN+rVV10 it's from the path's end to the products apart.", "eV": {"r²SCAN+rVV10": 0.04, "CCSD(T) on a cluster": 0.06, "HSE06-D3(BJ)": 0.07, "rev-vdW-DF2": 0.05, "RPBE": 0.06, "ωB97M-V": 0.06}, "agreement": "The slab's 4 methods with dispersion span 0.03 eV.", "zero_point_term_to_add_eV": {"r²SCAN+rVV10": -0.05}}, {"quantity": "adsorption energy", "definition": "The energy of the path's start less that of the reactants apart. It's negative where the gas binds, before it reacts. Only places near the reacting sites were searched.", "eV": {"r²SCAN+rVV10": -0.06, "CCSD(T) on a cluster": 0.02, "HSE06-D3(BJ)": 0.0, "rev-vdW-DF2": -0.06, "RPBE": 0.06, "ωB97M-V": 0.06}, "agreement": "The slab's 4 methods with dispersion disagree on the sign, and span 0.12 eV. RPBE, without dispersion, has the opposite sign to r²SCAN+rVV10.", "zero_point_term_to_add_eV": {"r²SCAN+rVV10": 0.02}}, {"quantity": "reaction energy", "definition": "The energy of the products apart less that of the reactants apart. It's negative where the step releases energy. The surface after was relaxed from this path's end, and may not be in its lowest form.", "eV": {"r²SCAN+rVV10": -0.71, "CCSD(T) on a cluster": -0.58, "HSE06-D3(BJ)": -0.6, "rev-vdW-DF2": -0.8, "RPBE": -0.77, "ωB97M-V": -0.51}, "agreement": "The slab's 4 methods with dispersion agree on the sign, and span 0.29 eV, or 41% of r²SCAN+rVV10's value. RPBE, without dispersion, has the same sign as r²SCAN+rVV10.", "zero_point_term_to_add_eV": {"r²SCAN+rVV10": 0.01}}, {"quantity": "reaction energy before anything leaves", "definition": "The energy of the path's end less that of the reactants apart.", "eV": {"r²SCAN+rVV10": -0.75, "CCSD(T) on a cluster": -0.64, "HSE06-D3(BJ)": -0.67, "rev-vdW-DF2": -0.85, "RPBE": -0.75, "ωB97M-V": -0.57}, "agreement": "The slab's 4 methods with dispersion agree on the sign, and span 0.28 eV, or 37% of r²SCAN+rVV10's value. RPBE, without dispersion, has the same sign as r²SCAN+rVV10.", "zero_point_term_to_add_eV": {"r²SCAN+rVV10": 0.06}}, {"quantity": "desorption energy of what leaves", "definition": "The energy of the products apart less that of the path's end. It includes the surface's relaxation afterwards, and no barrier to it was searched for.", "eV": {"r²SCAN+rVV10": 0.04, "CCSD(T) on a cluster": 0.06, "HSE06-D3(BJ)": 0.07, "rev-vdW-DF2": 0.05, "RPBE": -0.02, "ωB97M-V": 0.06}, "agreement": "The slab's 4 methods with dispersion agree on the sign, and span 0.03 eV.", "zero_point_term_to_add_eV": {"r²SCAN+rVV10": -0.05}}], "states": {"about": "All of these are r²SCAN+rVV10's, unless a key names another method. An atom's number is its place in the cell, and a bonded neighbour is any atom within about 1.3 times the sum of the covalent radii, which at a saddle can be a mere contact. Energies count from the surface before the step, with any arriving gas far away. Stiff vibrations are the harmonic ones above 1300 cm⁻¹, of the atoms around the reacting bonds alone. Atoms' moments are Hirshfeld's. A slab's gap and edges are those of the whole thin slab at its k-points, surface states and underside included, so they aren't the material's own. Those points omit Γ, so they can overstate even the slab's gap, and serve only to compare states. Where a molecule has no bound empty level, its LUMO is a state of its box. The dipole is the whole cell's, and is positive where its positive end is on top.", "in_order": [{"state": "the surface before the step", "is": "a minimum", "lengths_Å": {"Si144–H146": 1.49}, "stiff_vibrations_per_cm": [2191, 2216, 2223], "bonded_neighbours_Å": {"Si144": "H147 1.48, H145 1.48, H146 1.49, C6 1.91", "H146": "Si144 1.49"}, "bader_charges_e": {"Si144": 2.77, "H146": -0.7}, "gap_eV": {"r²SCAN+rVV10": 4.56, "HSE06-D3(BJ)": 4.91}, "band_edges_from_the_vacuum_eV": {"r²SCAN+rVV10": {"highest_filled": -4.97, "lowest_empty": -0.41}, "HSE06-D3(BJ)": {"highest_filled": -5.43, "lowest_empty": -0.52}}, "dipole_e_Å": -0.06}, {"state": "the arriving gas", "is": "an atom of H", "bonded_neighbours_Å": {"H148": "none"}, "bader_charges_e": {"H148": 0.0}, "moments_muB": {"molecule": 1.0, "H148": 1.0}}, {"state": "the path's start", "is": "a minimum", "energy_eV": -0.06, "lengths_Å": {"H148–H146": 2.56, "Si144–H146": 1.49}, "stiff_vibrations_per_cm": [2187, 2209, 2217], "bonded_neighbours_Å": {"Si144": "H145 1.48, H147 1.48, H146 1.49, C6 1.92", "H146": "Si144 1.49", "H148": "none"}, "bader_charges_e": {"Si144": 2.76, "H146": -0.7, "H148": -0.01}, "moments_muB": {"cell": 1.0, "H148": 0.85}, "gap_eV": {"r²SCAN+rVV10": 2.03, "HSE06-D3(BJ)": 3.46}, "dipole_e_Å": -0.1}, {"state": "the path's end", "is": "a minimum", "energy_eV": -0.75, "lengths_Å": {"H148–H146": 0.74, "Si144–H146": 3.69}, "stiff_vibrations_per_cm": [2183, 2199, 4385], "bonded_neighbours_Å": {"Si144": "H145 1.49, H147 1.49, C6 1.91", "H146": "H148 0.74", "H148": "H146 0.74"}, "bader_charges_e": {"Si144": 2.06, "H146": 0.0, "H148": -0.01}, "moments_muB": {"cell": 1.0, "Si144": 0.72}, "gap_eV": {"r²SCAN+rVV10": 2.25, "HSE06-D3(BJ)": 2.72}, "dipole_e_Å": -0.09}, {"state": "the surface after the step", "is": "a minimum", "stiff_vibrations_per_cm": [2182, 2197], "bonded_neighbours_Å": {"Si144": "H145 1.49, H147 1.49, C6 1.91"}, "bader_charges_e": {"Si144": 2.06}, "moments_muB": {"cell": 1.0, "Si144": 0.73}, "gap_eV": {"r²SCAN+rVV10": 2.25, "HSE06-D3(BJ)": 2.75}, "band_edges_from_the_vacuum_eV": {"r²SCAN+rVV10": {"highest_filled": -4.8, "lowest_empty": -2.55}, "HSE06-D3(BJ)": {"highest_filled": -5.13, "lowest_empty": -2.39}}, "dipole_e_Å": -0.09}, {"state": "the leaving gas", "is": "a molecule of H₂", "lengths_Å": {"H148–H146": 0.74}, "stiff_vibrations_per_cm": [4429], "bonded_neighbours_Å": {"H146": "H148 0.74", "H148": "H146 0.74"}, "bader_charges_e": {"H146": 0.0, "H148": 0.0}, "homo_lumo_gap_eV": {"r²SCAN+rVV10": 10.91, "HSE06-D3(BJ)": 11.49}}]}, "structures": {"about": "Positions in Å of the reacting groups and the atoms that hold them, with the vacuum along +z. The slab is periodic in its plane, so two bonded atoms may be printed a cell apart. The minima and saddles are r²SCAN+rVV10's.", "the path's start": "C6 4.22 3.77 12.23; Si144 3.64 3.78 14.06; H145 2.82 2.59 14.42; H146 4.83 3.78 14.95; H147 2.81 4.96 14.41; H148 2.83 3.89 16.55", "the path's end": "C6 4.21 3.77 12.23; Si144 3.65 3.76 14.06; H145 2.85 2.58 14.48; H146 6.89 2.70 15.45; H147 2.90 4.96 14.50; H148 7.62 2.57 15.52"}, "run_times": ["relaxations with the learned potential PET-MAD and D3(BJ) (147 atoms): 88 s on 8 vCPUs (Intel Xeon).", "search for the step's paths with the learned potential PET-MAD and D3(BJ) (148 atoms): 3,933 s on 16 vCPUs (Intel Xeon).", "r²SCAN+rVV10 relaxation in our DFT code, with the learned potential PET-MAD choosing the steps, 2 runs (146 to 147 atoms): 59 to 297 s each on 16 vCPUs (AMD EPYC, Intel Xeon).", "r²SCAN+rVV10 single point in our DFT code, with a search for lower electronic states, 4 runs (146 to 148 atoms): 104 to 260 s each on 16 vCPUs (AMD EPYC, Intel Xeon, Intel Xeon 6975P-C).", "r²SCAN+rVV10 relaxation of a molecule in our DFT code, with the learned potential PET-MAD choosing the steps, 2 runs (1 to 2 atoms): 24 to 35 s each on 8 vCPUs (AMD EPYC, Intel Xeon).", "r²SCAN+rVV10 single point of a molecule in our DFT code, with a search for lower electronic states, 2 runs (1 to 2 atoms): 19 to 34 s each on 8 vCPUs (AMD EPYC, AMD EPYC 9755).", "r²SCAN+rVV10 search for saddles and their ends in our DFT code, with the learned potential PET-MAD choosing the steps (148 atoms): 1,120 s on 16 vCPUs (AMD EPYC).", "rev-vdW-DF2 single point of a molecule in our DFT code, with a search for lower electronic states, 2 runs (1 to 2 atoms): 10 to 16 s each on 8 vCPUs (AMD EPYC, AMD EPYC 9755).", "RPBE single point of a molecule in our DFT code, with a search for lower electronic states, 2 runs (1 to 2 atoms): 7 to 8 s each on 8 vCPUs (AMD EPYC, AMD EPYC 9755).", "HSE06-D3(BJ) single point of a molecule in our DFT code, with a search for lower electronic states, 2 runs (1 to 2 atoms): 8 s each on 8 vCPUs (AMD EPYC).", "ωB97M-V single point of a molecule in our DFT code, with a search for lower electronic states, 2 runs (1 to 2 atoms): 18 to 49 s each on 8 vCPUs (AMD EPYC, AMD EPYC 9755).", "rev-vdW-DF2 single point in our DFT code, with a search for lower electronic states (147 atoms): 88 s on 16 vCPUs (AMD EPYC 9755).", "RPBE single point in our DFT code, with a search for lower electronic states (147 atoms): 43 s on 16 vCPUs (AMD EPYC).", "HSE06-D3(BJ) single point in our DFT code, with a search for lower electronic states (147 atoms): 18 s on one H100.", "ωB97M-V single point in our DFT code, with a search for lower electronic states (147 atoms): 36 s on one H100.", "rev-vdW-DF2 single points on 3 structures in our DFT code, with a search for lower electronic states (148 atoms): 592 s on 16 vCPUs (Intel Xeon).", "RPBE single points on 3 structures in our DFT code, with a search for lower electronic states (148 atoms): 194 s on 16 vCPUs (AMD EPYC).", "HSE06-D3(BJ) single points on 3 structures in our DFT code, with a search for lower electronic states (148 atoms): 82 s on one H100.", "ωB97M-V single points on 3 structures in our DFT code, with a search for lower electronic states (148 atoms): 216 s on one H100.", "r²SCAN+rVV10 force constants by finite differences in our DFT code, 4 runs (146 to 148 atoms): 309 to 1,722 s each on 16 vCPUs (AMD EPYC, Intel Xeon).", "r²SCAN+rVV10 force constants by finite differences in our DFT code, 2 runs (1 to 2 atoms): 24 to 30 s each on 8 vCPUs (AMD EPYC, AMD EPYC 9755).", "single points of a molecule or a capped cluster in HSE06-D3(BJ), ωB97M-V, r²SCAN+rVV10, in a triple-zeta basis, in our DFT code, 6 runs (1 to 9 atoms): 2 to 5 s each on 8 vCPUs (AMD EPYC, AMD EPYC 9755, Intel Xeon).", "CCSD(T) of a molecule or a capped cluster in a triple-zeta basis, with MP2 in a quadruple-zeta one, in our DFT code, 6 runs (1 to 9 atoms): 2 to 17 s each on 8 vCPUs (AMD EPYC, AMD EPYC 9755, Intel Xeon)."]}